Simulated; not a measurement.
{"series": "Short-range repulsion between Ar and another atom", "what_changes": "the other atom's element", "about": "These values are gathered from the members' own records, and the series may have further members that aren't given here. A pair of members is compared in the methods that have both. The methods disagree on it if two put it in opposite orders, each by more than any stated margin, and it's otherwise too close to tell if one is within that margin. Signs are counted likewise. A percentage is null where the mean size is within the margin. Agreement between methods doesn't show that they're right.", "quantities": [{"quantity": "the closest approach at 10 eV, in Å", "methods_and_checks": [{"for": ["H", "He", "Li", "Be", "B", "C", "N", "O", "F", "Na", "Mg", "Al", "Si", "P", "S", "Cl", "Ar", "K", "Ca", "Sc", "Ti", "V", "Cr", "Mn", "Fe", "Co", "Ni", "Cu", "Zn", "Ga", "Ge", "As", "Se", "Br", "Kr", "Rb", "Sr", "Y", "Zr", "Nb", "Mo", "Ru", "Rh", "Pd", "Ag", "Cd", "In", "Sn", "Sb", "Te", "I", "Xe", "Cs", "Ba", "La", "Lu", "Hf", "Ta", "W", "Re", "Os", "Pt", "Au", "Hg", "Tl", "Pb", "Bi"], "about": "All-electron calculations in PySCF, spin-unrestricted, with scalar relativity (spin-free X2C), Gaussian nuclei, density fitting and no spin–orbit coupling. The basis is Dyall's uncontracted all-electron triple-zeta one, to which we added even-tempered diffuse functions, and d and f functions in its gaps. It has no counterpoise correction. Of the functionals, r²SCAN is the main one, and only ωB97M-V has a term for dispersion. At each distance r²SCAN searched the spins and the numbers of filled σ, π, δ and φ orbitals, in the like double-zeta basis, with real orbitals and the symmetry C2v. It moved one electron at a time, tried the neighbouring distances' configurations and orbitals, and tried opposite spins on the two atoms. The other methods ranked up to twelve of its configurations within 2 eV of its lowest, in that basis. Its own lowest few and each of theirs were then run in the triple-zeta basis, where each method gives its lowest. They all start from r²SCAN's orbitals, so they can miss a state that it puts higher or lacks, as where Hartree–Fock would part the two spins further, or slide into another of the same symmetry. No solution's stability was tested, so one may be a saddle point, and too high. For each free atom, up to eight within 2 eV were run in every method. A d-block atom was also run from every high-spin filling of its s and d orbitals, and of their hybrids. Under about 100 eV, Hartree–Fock then made a like search of its own for the pair, and gives the lower of its two results. MP2 and CCSD(T) weren't run on that search's states. The turning point of a head-on collision with that energy in the centre-of-mass frame, by interpolating each method's energies. MP2 and CCSD(T) freeze the inner shells of heavy pairs. Hartree–Fock has no correlation, so it's also tallied apart. Pairs of noble gases missed our check against 26 curves of 14 pairs, which were fitted to the scattering of fast beams between 1954 and 1974, and mostly come from one review (Leonas, Sov. Phys. Usp. 15, 266 (1973)). At the middles of those curves, from 0.4 to 78 eV, r²SCAN's closest approach is off by a mean 5.4% (the mark was 5%, the signed mean is +3.7% and the worst 13%), CCSD(T)'s by 5.4% and the ZBL formula's by 9.7%. In its changes between pairs, of a mean 0.61 Å, r²SCAN is off by 21% (the mark was a third), with the right sign in 219 of the 222 over 0.1 Å. Other pairs are unchecked."}, {"for": ["Tc"], "about": "All-electron calculations in PySCF, spin-unrestricted, with scalar relativity (spin-free X2C), Gaussian nuclei, density fitting and no spin–orbit coupling. The basis is Dyall's uncontracted all-electron triple-zeta one, to which we added even-tempered diffuse functions, and d and f functions in its gaps. It has no counterpoise correction. Of the functionals, r²SCAN is the main one, and only ωB97M-V has a term for dispersion. At each distance r²SCAN searched the spins and the numbers of filled σ, π, δ and φ orbitals, in the like double-zeta basis, with real orbitals and the symmetry C2v. It moved one electron at a time, tried the neighbouring distances' configurations and orbitals, and tried opposite spins on the two atoms. The other methods ranked up to twelve of its configurations within 2 eV of its lowest, in that basis. Its own lowest few and each of theirs were then run in the triple-zeta basis, where each method gives its lowest. They all start from r²SCAN's orbitals, so they can miss a state that it puts higher or lacks, as where Hartree–Fock would part the two spins further, or slide into another of the same symmetry. No solution's stability was tested, so one may be a saddle point, and too high. For each free atom, up to eight within 2 eV were run in every method. A d-block atom was also run from every high-spin filling of its s and d orbitals, and of their hybrids. Under about 100 eV, Hartree–Fock then made a like search of its own for the pair, and gives the lower of its two results. MP2 and CCSD(T) weren't run on that search's states. Since r²SCAN doesn't keep Tc's d⁵s², every method, with MP2 and CCSD(T), was also run under about 15 eV from the free atoms' Hartree–Fock orbitals, with Tc in that state and any spins opposed, and gives its lowest result. The turning point of a head-on collision with that energy in the centre-of-mass frame, by interpolating each method's energies. MP2 and CCSD(T) freeze the inner shells of heavy pairs. Hartree–Fock has no correlation, so it's also tallied apart. Pairs of noble gases missed our check against 26 curves of 14 pairs, which were fitted to the scattering of fast beams between 1954 and 1974, and mostly come from one review (Leonas, Sov. Phys. Usp. 15, 266 (1973)). At the middles of those curves, from 0.4 to 78 eV, r²SCAN's closest approach is off by a mean 5.4% (the mark was 5%, the signed mean is +3.7% and the worst 13%), CCSD(T)'s by 5.4% and the ZBL formula's by 9.7%. In its changes between pairs, of a mean 0.61 Å, r²SCAN is off by 21% (the mark was a third), with the right sign in 219 of the 222 over 0.1 Å. Other pairs are unchecked."}], "members": [{"member": "H", "r²SCAN": 0.894, "LDA": 0.881, "PBE0": 0.892, "ωB97M-V": 0.894, "Hartree–Fock": 0.904, "MP2": 0.893, "CCSD(T)": 0.89}, {"member": "He", "r²SCAN": 1.223, "LDA": 1.199, "PBE0": 1.218, "ωB97M-V": 1.223, "Hartree–Fock": 1.244, "MP2": 1.226, "CCSD(T)": 1.226}, {"member": "Li", "r²SCAN": 1.247, "LDA": 1.228, "PBE0": 1.244, "ωB97M-V": 1.246, "Hartree–Fock": 1.26, "MP2": 1.246, "CCSD(T)": 1.246}, {"member": "Be", "r²SCAN": 1.263, "LDA": 1.241, "PBE0": 1.26, "ωB97M-V": 1.263, "Hartree–Fock": 1.282, "MP2": 1.261, "CCSD(T)": 1.265}, {"member": "B", "r²SCAN": 1.238, "LDA": 1.213, "PBE0": 1.237, "ωB97M-V": 1.241, "Hartree–Fock": 1.272, "MP2": 1.243, "CCSD(T)": 1.247}, {"member": "C", "r²SCAN": 1.195, "LDA": 1.17, "PBE0": 1.194, "ωB97M-V": 1.202, "Hartree–Fock": 1.238, "MP2": 1.204, "CCSD(T)": 1.208}, {"member": "N", "r²SCAN": 1.204, "LDA": 1.17, "PBE0": 1.2, "ωB97M-V": 1.207, "Hartree–Fock": 1.284, "MP2": 1.215, "CCSD(T)": 1.218}, {"member": "O", "r²SCAN": 1.151, "LDA": 1.12, "PBE0": 1.149, "ωB97M-V": 1.153, "Hartree–Fock": 1.207, "MP2": 1.152, "CCSD(T)": 1.157}, {"member": "F", "r²SCAN": 1.265, "LDA": 1.225, "PBE0": 1.263, "ωB97M-V": 1.27, "Hartree–Fock": 1.321, "MP2": 1.269, "CCSD(T)": 1.275}, {"member": "Na", "r²SCAN": 1.51, "LDA": 1.489, "PBE0": 1.508, "ωB97M-V": 1.511, "Hartree–Fock": 1.525, "MP2": 1.509, "CCSD(T)": 1.509}, {"member": "Mg", "r²SCAN": 1.529, "LDA": 1.51, "PBE0": 1.528, "ωB97M-V": 1.532, "Hartree–Fock": 1.546, "MP2": 1.526, "CCSD(T)": 1.527}, {"member": "Al", "r²SCAN": 1.524, "LDA": 1.505, "PBE0": 1.525, "ωB97M-V": 1.529, "Hartree–Fock": 1.548, "MP2": 1.527, "CCSD(T)": 1.528}, {"member": "Si", "r²SCAN": 1.499, "LDA": 1.479, "PBE0": 1.5, "ωB97M-V": 1.506, "Hartree–Fock": 1.532, "MP2": 1.507, "CCSD(T)": 1.509}, {"member": "P", "r²SCAN": 1.508, "LDA": 1.478, "PBE0": 1.506, "ωB97M-V": 1.508, "Hartree–Fock": 1.562, "MP2": 1.52, "CCSD(T)": 1.521}, {"member": "S", "r²SCAN": 1.463, "LDA": 1.434, "PBE0": 1.462, "ωB97M-V": 1.465, "Hartree–Fock": 1.516, "MP2": 1.466, "CCSD(T)": 1.471}, {"member": "Cl", "r²SCAN": 1.572, "LDA": 1.538, "PBE0": 1.571, "ωB97M-V": 1.583, "Hartree–Fock": 1.632, "MP2": 1.582, "CCSD(T)": 1.589}, {"member": "Ar", "r²SCAN": 1.746, "LDA": 1.713, "PBE0": 1.742, "ωB97M-V": 1.751, "Hartree–Fock": 1.788, "MP2": 1.749, "CCSD(T)": 1.754}, {"member": "K", "r²SCAN": 1.717, "LDA": 1.685, "PBE0": 1.715, "ωB97M-V": 1.725, "Hartree–Fock": 1.76, "MP2": 1.724, "CCSD(T)": 1.728}, {"member": "Ca", "r²SCAN": 1.662, "LDA": 1.63, "PBE0": 1.665, "ωB97M-V": 1.675, "Hartree–Fock": 1.72, "MP2": 1.677, "CCSD(T)": 1.682}, {"member": "Sc", "r²SCAN": 1.607, "LDA": 1.571, "PBE0": 1.611, "ωB97M-V": 1.621, "Hartree–Fock": 1.675, "MP2": 1.624, "CCSD(T)": 1.628}, {"member": "Ti", "r²SCAN": 1.573, "LDA": 1.527, "PBE0": 1.571, "ωB97M-V": 1.582, "Hartree–Fock": 1.65, "MP2": 1.581, "CCSD(T)": 1.587}, {"member": "V", "r²SCAN": 1.54, "LDA": 1.502, "PBE0": 1.544, "ωB97M-V": 1.546, "Hartree–Fock": 1.618, "MP2": 1.542, "CCSD(T)": 1.552}, {"member": "Cr", "r²SCAN": 1.535, "LDA": 1.489, "PBE0": 1.536, "ωB97M-V": 1.531, "Hartree–Fock": 1.598, "MP2": 1.543, "CCSD(T)": 1.537}, {"member": "Mn", "r²SCAN": 1.528, "LDA": 1.477, "PBE0": 1.537, "ωB97M-V": 1.546, "Hartree–Fock": 1.618, "MP2": 1.544, "CCSD(T)": 1.554}, {"member": "Fe", "r²SCAN": 1.47, "LDA": 1.425, "PBE0": 1.485, "ωB97M-V": 1.492, "Hartree–Fock": 1.583, "MP2": 1.466, "CCSD(T)": 1.504}, {"member": "Co", "r²SCAN": 1.431, "LDA": 1.388, "PBE0": 1.442, "ωB97M-V": 1.45, "Hartree–Fock": 1.567, "MP2": 1.423, "CCSD(T)": 1.455}, {"member": "Ni", "r²SCAN": 1.396, "LDA": 1.357, "PBE0": 1.404, "ωB97M-V": 1.411, "Hartree–Fock": 1.536, "MP2": 1.358, "CCSD(T)": 1.405}, {"member": "Cu", "r²SCAN": 1.43, "LDA": 1.411, "PBE0": 1.44, "ωB97M-V": 1.445, "Hartree–Fock": 1.485, "MP2": 1.432, "CCSD(T)": 1.444}, {"member": "Zn", "r²SCAN": 1.535, "LDA": 1.513, "PBE0": 1.543, "ωB97M-V": 1.546, "Hartree–Fock": 1.575, "MP2": 1.538, "CCSD(T)": 1.546}, {"member": "Ga", "r²SCAN": 1.57, "LDA": 1.548, "PBE0": 1.575, "ωB97M-V": 1.58, "Hartree–Fock": 1.607, "MP2": 1.576, "CCSD(T)": 1.58}, {"member": "Ge", "r²SCAN": 1.573, "LDA": 1.551, "PBE0": 1.577, "ωB97M-V": 1.583, "Hartree–Fock": 1.61, "MP2": 1.581, "CCSD(T)": 1.585}, {"member": "As", "r²SCAN": 1.605, "LDA": 1.573, "PBE0": 1.606, "ωB97M-V": 1.609, "Hartree–Fock": 1.661, "MP2": 1.616, "CCSD(T)": 1.618}, {"member": "Se", "r²SCAN": 1.578, "LDA": 1.547, "PBE0": 1.577, "ωB97M-V": 1.582, "Hartree–Fock": 1.629, "MP2": 1.58, "CCSD(T)": 1.586}, {"member": "Br", "r²SCAN": 1.683, "LDA": 1.651, "PBE0": 1.682, "ωB97M-V": 1.694, "Hartree–Fock": 1.737, "MP2": 1.691, "CCSD(T)": 1.698}, {"member": "Kr", "r²SCAN": 1.844, "LDA": 1.81, "PBE0": 1.839, "ωB97M-V": 1.848, "Hartree–Fock": 1.885, "MP2": 1.847, "CCSD(T)": 1.853}, {"member": "Rb", "r²SCAN": 1.82, "LDA": 1.788, "PBE0": 1.817, "ωB97M-V": 1.826, "Hartree–Fock": 1.862, "MP2": 1.825, "CCSD(T)": 1.83}, {"member": "Sr", "r²SCAN": 1.778, "LDA": 1.747, "PBE0": 1.778, "ωB97M-V": 1.788, "Hartree–Fock": 1.828, "MP2": 1.788, "CCSD(T)": 1.794}, {"member": "Y", "r²SCAN": 1.728, "LDA": 1.693, "PBE0": 1.726, "ωB97M-V": 1.737, "Hartree–Fock": 1.78, "MP2": 1.738, "CCSD(T)": 1.742}, {"member": "Zr", "r²SCAN": 1.692, "LDA": 1.649, "PBE0": 1.685, "ωB97M-V": 1.696, "Hartree–Fock": 1.751, "MP2": 1.693, "CCSD(T)": 1.704}, {"member": "Nb", "r²SCAN": 1.658, "LDA": 1.622, "PBE0": 1.658, "ωB97M-V": 1.663, "Hartree–Fock": 1.719, "MP2": 1.657, "CCSD(T)": 1.665}, {"member": "Mo", "r²SCAN": 1.66, "LDA": 1.61, "PBE0": 1.654, "ωB97M-V": 1.652, "Hartree–Fock": 1.731, "MP2": 1.652, "CCSD(T)": 1.657}, {"member": "Tc", "r²SCAN": 1.617, "LDA": 1.573, "PBE0": 1.616, "ωB97M-V": 1.625, "Hartree–Fock": 1.712, "MP2": 1.621, "CCSD(T)": 1.637}, {"member": "Ru", "r²SCAN": 1.586, "LDA": 1.542, "PBE0": 1.589, "ωB97M-V": 1.59, "Hartree–Fock": 1.677, "MP2": 1.576, "CCSD(T)": 1.594}, {"member": "Rh", "r²SCAN": 1.561, "LDA": 1.516, "PBE0": 1.563, "ωB97M-V": 1.566, "Hartree–Fock": 1.642, "MP2": 1.545, "CCSD(T)": 1.566}, {"member": "Pd", "r²SCAN": 1.543, "LDA": 1.517, "PBE0": 1.55, "ωB97M-V": 1.563, "Hartree–Fock": 1.6, "MP2": 1.543, "CCSD(T)": 1.554}, {"member": "Ag", "r²SCAN": 1.613, "LDA": 1.587, "PBE0": 1.618, "ωB97M-V": 1.624, "Hartree–Fock": 1.658, "MP2": 1.612, "CCSD(T)": 1.622}, {"member": "Cd", "r²SCAN": 1.699, "LDA": 1.673, "PBE0": 1.702, "ωB97M-V": 1.705, "Hartree–Fock": 1.734, "MP2": 1.7, "CCSD(T)": 1.707}, {"member": "In", "r²SCAN": 1.721, "LDA": 1.696, "PBE0": 1.724, "ωB97M-V": 1.727, "Hartree–Fock": 1.754, "MP2": 1.724, "CCSD(T)": 1.729}, {"member": "Sn", "r²SCAN": 1.724, "LDA": 1.7, "PBE0": 1.726, "ωB97M-V": 1.731, "Hartree–Fock": 1.757, "MP2": 1.728, "CCSD(T)": 1.733}, {"member": "Sb", "r²SCAN": 1.758, "LDA": 1.723, "PBE0": 1.756, "ωB97M-V": 1.758, "Hartree–Fock": 1.808, "MP2": 1.766, "CCSD(T)": 1.768}, {"member": "Te", "r²SCAN": 1.735, "LDA": 1.701, "PBE0": 1.732, "ωB97M-V": 1.737, "Hartree–Fock": 1.782, "MP2": 1.735, "CCSD(T)": 1.741}, {"member": "I", "r²SCAN": 1.822, "LDA": 1.787, "PBE0": 1.818, "ωB97M-V": 1.829, "Hartree–Fock": 1.868, "MP2": 1.825, "CCSD(T)": 1.832}, {"member": "Xe", "r²SCAN": 1.959, "LDA": 1.923, "PBE0": 1.953, "ωB97M-V": 1.962, "Hartree–Fock": 2.003, "MP2": 1.961, "CCSD(T)": 1.967}, {"member": "Cs", "r²SCAN": 1.927, "LDA": 1.892, "PBE0": 1.923, "ωB97M-V": 1.934, "Hartree–Fock": 1.976, "MP2": 1.933, "CCSD(T)": 1.938}, {"member": "Ba", "r²SCAN": 1.874, "LDA": 1.841, "PBE0": 1.874, "ωB97M-V": 1.886, "Hartree–Fock": 1.933, "MP2": 1.886, "CCSD(T)": 1.893}, {"member": "La", "r²SCAN": 1.822, "LDA": 1.775, "PBE0": 1.819, "ωB97M-V": 1.827, "Hartree–Fock": 1.894, "MP2": 1.834, "CCSD(T)": 1.841}, {"member": "Lu", "r²SCAN": 1.699, "LDA": 1.67, "PBE0": 1.709, "ωB97M-V": 1.718, "Hartree–Fock": 1.758, "MP2": 1.701, "CCSD(T)": 1.716}, {"member": "Hf", "r²SCAN": 1.687, "LDA": 1.655, "PBE0": 1.693, "ωB97M-V": 1.704, "Hartree–Fock": 1.752, "MP2": 1.693, "CCSD(T)": 1.706}, {"member": "Ta", "r²SCAN": 1.667, "LDA": 1.631, "PBE0": 1.669, "ωB97M-V": 1.682, "Hartree–Fock": 1.728, "MP2": 1.666, "CCSD(T)": 1.682}, {"member": "W", "r²SCAN": 1.66, "LDA": 1.615, "PBE0": 1.658, "ωB97M-V": 1.656, "Hartree–Fock": 1.736, "MP2": 1.649, "CCSD(T)": 1.658}, {"member": "Re", "r²SCAN": 1.659, "LDA": 1.62, "PBE0": 1.666, "ωB97M-V": 1.681, "Hartree–Fock": 1.739, "MP2": 1.668, "CCSD(T)": 1.684}, {"member": "Os", "r²SCAN": 1.619, "LDA": 1.58, "PBE0": 1.622, "ωB97M-V": 1.634, "Hartree–Fock": 1.704, "MP2": 1.616, "CCSD(T)": 1.635}, {"member": "Pt", "r²SCAN": 1.566, "LDA": 1.536, "PBE0": 1.57, "ωB97M-V": 1.578, "Hartree–Fock": 1.632, "MP2": 1.558, "CCSD(T)": 1.574}, {"member": "Au", "r²SCAN": 1.634, "LDA": 1.61, "PBE0": 1.641, "ωB97M-V": 1.649, "Hartree–Fock": 1.682, "MP2": 1.637, "CCSD(T)": 1.647}, {"member": "Hg", "r²SCAN": 1.75, "LDA": 1.721, "PBE0": 1.752, "ωB97M-V": 1.756, "Hartree–Fock": 1.788, "MP2": 1.754, "CCSD(T)": 1.761}, {"member": "Tl", "r²SCAN": 1.776, "LDA": 1.748, "PBE0": 1.777, "ωB97M-V": 1.782, "Hartree–Fock": 1.812, "MP2": 1.78, "CCSD(T)": 1.785}, {"member": "Pb", "r²SCAN": 1.783, "LDA": 1.757, "PBE0": 1.784, "ωB97M-V": 1.789, "Hartree–Fock": 1.818, "MP2": 1.786, "CCSD(T)": 1.791}, {"member": "Bi", "r²SCAN": 1.824, "LDA": 1.785, "PBE0": 1.82, "ωB97M-V": 1.821, "Hartree–Fock": 1.874, "MP2": 1.828, "CCSD(T)": 1.831}], "agreement": {"margin": 0.005, "all methods but Hartree–Fock": {"on_each_member's_sign": {"agree": 68, "disagree": 0}, "on_each_pair's_order": {"agree": 2171, "disagree": 29, "too_close_to_tell": 78}}, "all methods": {"on_each_member's_sign": {"agree": 68, "disagree": 0}, "on_each_pair's_order": {"agree": 2121, "disagree": 85, "too_close_to_tell": 72}}, "LDA against r²SCAN": {"on_each_member's_sign": {"agree": 68, "disagree": 0}, "on_each_pair's_order": {"agree": 2196, "disagree": 9, "too_close_to_tell": 73}, "mean_difference": -0.0323, "mean_absolute_difference_as_percent_of_the_mean_size": 2.0, "mean_absolute_difference_in_changes_between_members_as_percent_of_their_mean_size": 4.5}, "PBE0 against r²SCAN": {"on_each_member's_sign": {"agree": 68, "disagree": 0}, "on_each_pair's_order": {"agree": 2219, "disagree": 0, "too_close_to_tell": 59}, "mean_difference": 0.000897, "mean_absolute_difference_as_percent_of_the_mean_size": 0.2, "mean_absolute_difference_in_changes_between_members_as_percent_of_their_mean_size": 2.3}, "ωB97M-V against r²SCAN": {"on_each_member's_sign": {"agree": 68, "disagree": 0}, "on_each_pair's_order": {"agree": 2205, "disagree": 1, "too_close_to_tell": 72}, "mean_difference": 0.00731, "mean_absolute_difference_as_percent_of_the_mean_size": 0.5, "mean_absolute_difference_in_changes_between_members_as_percent_of_their_mean_size": 3.3}, "MP2 against r²SCAN": {"on_each_member's_sign": {"agree": 68, "disagree": 0}, "on_each_pair's_order": {"agree": 2198, "disagree": 4, "too_close_to_tell": 76}, "mean_difference": 0.00275, "mean_absolute_difference_as_percent_of_the_mean_size": 0.4, "mean_absolute_difference_in_changes_between_members_as_percent_of_their_mean_size": 3.7}, "CCSD(T) against r²SCAN": {"on_each_member's_sign": {"agree": 68, "disagree": 0}, "on_each_pair's_order": {"agree": 2212, "disagree": 3, "too_close_to_tell": 63}, "mean_difference": 0.0108, "mean_absolute_difference_as_percent_of_the_mean_size": 0.7, "mean_absolute_difference_in_changes_between_members_as_percent_of_their_mean_size": 3.5}, "Hartree–Fock against r²SCAN": {"on_each_member's_sign": {"agree": 68, "disagree": 0}, "on_each_pair's_order": {"agree": 2159, "disagree": 43, "too_close_to_tell": 76}, "mean_difference": 0.055, "mean_absolute_difference_as_percent_of_the_mean_size": 3.5, "mean_absolute_difference_in_changes_between_members_as_percent_of_their_mean_size": 12.4}}}, {"quantity": "the closest approach at 100 eV, in Å", "methods_and_checks": [{"for": ["H", "He", "Li", "Be", "B", "C", "N", "O", "F", "Na", "Mg", "Al", "Si", "P", "S", "Cl", "Ar", "K", "Ca", "Sc", "Ti", "V", "Cr", "Mn", "Fe", "Co", "Ni", "Cu", "Zn", "Ga", "Ge", "As", "Se", "Br", "Kr", "Rb", "Sr", "Y", "Zr", "Nb", "Mo", "Ru", "Rh", "Pd", "Ag", "Cd", "In", "Sn", "Sb", "Te", "I", "Xe", "Cs", "Ba", "La", "Lu", "Hf", "Ta", "W", "Re", "Os", "Pt", "Au", "Hg", "Tl", "Pb", "Bi"], "about": "All-electron calculations in PySCF, spin-unrestricted, with scalar relativity (spin-free X2C), Gaussian nuclei, density fitting and no spin–orbit coupling. The basis is Dyall's uncontracted all-electron triple-zeta one, to which we added even-tempered diffuse functions, and d and f functions in its gaps. It has no counterpoise correction. Of the functionals, r²SCAN is the main one, and only ωB97M-V has a term for dispersion. At each distance r²SCAN searched the spins and the numbers of filled σ, π, δ and φ orbitals, in the like double-zeta basis, with real orbitals and the symmetry C2v. It moved one electron at a time, tried the neighbouring distances' configurations and orbitals, and tried opposite spins on the two atoms. The other methods ranked up to twelve of its configurations within 2 eV of its lowest, in that basis. Its own lowest few and each of theirs were then run in the triple-zeta basis, where each method gives its lowest. They all start from r²SCAN's orbitals, so they can miss a state that it puts higher or lacks, as where Hartree–Fock would part the two spins further, or slide into another of the same symmetry. No solution's stability was tested, so one may be a saddle point, and too high. For each free atom, up to eight within 2 eV were run in every method. A d-block atom was also run from every high-spin filling of its s and d orbitals, and of their hybrids. Under about 100 eV, Hartree–Fock then made a like search of its own for the pair, and gives the lower of its two results. MP2 and CCSD(T) weren't run on that search's states. The turning point of a head-on collision with that energy in the centre-of-mass frame, by interpolating each method's energies. MP2 and CCSD(T) freeze the inner shells of heavy pairs. Hartree–Fock has no correlation, so it's also tallied apart. Pairs of noble gases missed our check against 26 curves of 14 pairs, which were fitted to the scattering of fast beams between 1954 and 1974, and mostly come from one review (Leonas, Sov. Phys. Usp. 15, 266 (1973)). At the middles of those curves, from 0.4 to 78 eV, r²SCAN's closest approach is off by a mean 5.4% (the mark was 5%, the signed mean is +3.7% and the worst 13%), CCSD(T)'s by 5.4% and the ZBL formula's by 9.7%. In its changes between pairs, of a mean 0.61 Å, r²SCAN is off by 21% (the mark was a third), with the right sign in 219 of the 222 over 0.1 Å. Other pairs are unchecked."}, {"for": ["Tc"], "about": "All-electron calculations in PySCF, spin-unrestricted, with scalar relativity (spin-free X2C), Gaussian nuclei, density fitting and no spin–orbit coupling. The basis is Dyall's uncontracted all-electron triple-zeta one, to which we added even-tempered diffuse functions, and d and f functions in its gaps. It has no counterpoise correction. Of the functionals, r²SCAN is the main one, and only ωB97M-V has a term for dispersion. At each distance r²SCAN searched the spins and the numbers of filled σ, π, δ and φ orbitals, in the like double-zeta basis, with real orbitals and the symmetry C2v. It moved one electron at a time, tried the neighbouring distances' configurations and orbitals, and tried opposite spins on the two atoms. The other methods ranked up to twelve of its configurations within 2 eV of its lowest, in that basis. Its own lowest few and each of theirs were then run in the triple-zeta basis, where each method gives its lowest. They all start from r²SCAN's orbitals, so they can miss a state that it puts higher or lacks, as where Hartree–Fock would part the two spins further, or slide into another of the same symmetry. No solution's stability was tested, so one may be a saddle point, and too high. For each free atom, up to eight within 2 eV were run in every method. A d-block atom was also run from every high-spin filling of its s and d orbitals, and of their hybrids. Under about 100 eV, Hartree–Fock then made a like search of its own for the pair, and gives the lower of its two results. MP2 and CCSD(T) weren't run on that search's states. Since r²SCAN doesn't keep Tc's d⁵s², every method, with MP2 and CCSD(T), was also run under about 15 eV from the free atoms' Hartree–Fock orbitals, with Tc in that state and any spins opposed, and gives its lowest result. The turning point of a head-on collision with that energy in the centre-of-mass frame, by interpolating each method's energies. MP2 and CCSD(T) freeze the inner shells of heavy pairs. Hartree–Fock has no correlation, so it's also tallied apart. Pairs of noble gases missed our check against 26 curves of 14 pairs, which were fitted to the scattering of fast beams between 1954 and 1974, and mostly come from one review (Leonas, Sov. Phys. Usp. 15, 266 (1973)). At the middles of those curves, from 0.4 to 78 eV, r²SCAN's closest approach is off by a mean 5.4% (the mark was 5%, the signed mean is +3.7% and the worst 13%), CCSD(T)'s by 5.4% and the ZBL formula's by 9.7%. In its changes between pairs, of a mean 0.61 Å, r²SCAN is off by 21% (the mark was a third), with the right sign in 219 of the 222 over 0.1 Å. Other pairs are unchecked."}], "members": [{"member": "H", "r²SCAN": 0.436, "LDA": 0.434, "PBE0": 0.436, "ωB97M-V": 0.436, "Hartree–Fock": 0.437, "MP2": 0.436, "CCSD(T)": 0.435}, {"member": "He", "r²SCAN": 0.548, "LDA": 0.545, "PBE0": 0.547, "ωB97M-V": 0.547, "Hartree–Fock": 0.55, "MP2": 0.548, "CCSD(T)": 0.548}, {"member": "Li", "r²SCAN": 0.625, "LDA": 0.62, "PBE0": 0.624, "ωB97M-V": 0.624, "Hartree–Fock": 0.627, "MP2": 0.625, "CCSD(T)": 0.624}, {"member": "Be", "r²SCAN": 0.695, "LDA": 0.691, "PBE0": 0.696, "ωB97M-V": 0.696, "Hartree–Fock": 0.7, "MP2": 0.696, "CCSD(T)": 0.697}, {"member": "B", "r²SCAN": 0.731, "LDA": 0.726, "PBE0": 0.731, "ωB97M-V": 0.732, "Hartree–Fock": 0.736, "MP2": 0.732, "CCSD(T)": 0.733}, {"member": "C", "r²SCAN": 0.742, "LDA": 0.737, "PBE0": 0.741, "ωB97M-V": 0.743, "Hartree–Fock": 0.747, "MP2": 0.743, "CCSD(T)": 0.743}, {"member": "N", "r²SCAN": 0.748, "LDA": 0.743, "PBE0": 0.747, "ωB97M-V": 0.748, "Hartree–Fock": 0.753, "MP2": 0.748, "CCSD(T)": 0.749}, {"member": "O", "r²SCAN": 0.747, "LDA": 0.743, "PBE0": 0.747, "ωB97M-V": 0.748, "Hartree–Fock": 0.752, "MP2": 0.748, "CCSD(T)": 0.748}, {"member": "F", "r²SCAN": 0.764, "LDA": 0.76, "PBE0": 0.764, "ωB97M-V": 0.765, "Hartree–Fock": 0.767, "MP2": 0.765, "CCSD(T)": 0.765}, {"member": "Na", "r²SCAN": 0.841, "LDA": 0.835, "PBE0": 0.841, "ωB97M-V": 0.842, "Hartree–Fock": 0.846, "MP2": 0.842, "CCSD(T)": 0.841}, {"member": "Mg", "r²SCAN": 0.884, "LDA": 0.878, "PBE0": 0.883, "ωB97M-V": 0.884, "Hartree–Fock": 0.889, "MP2": 0.884, "CCSD(T)": 0.884}, {"member": "Al", "r²SCAN": 0.919, "LDA": 0.913, "PBE0": 0.918, "ωB97M-V": 0.92, "Hartree–Fock": 0.924, "MP2": 0.919, "CCSD(T)": 0.919}, {"member": "Si", "r²SCAN": 0.941, "LDA": 0.935, "PBE0": 0.941, "ωB97M-V": 0.942, "Hartree–Fock": 0.948, "MP2": 0.942, "CCSD(T)": 0.942}, {"member": "P", "r²SCAN": 0.954, "LDA": 0.948, "PBE0": 0.954, "ωB97M-V": 0.955, "Hartree–Fock": 0.963, "MP2": 0.955, "CCSD(T)": 0.955}, {"member": "S", "r²SCAN": 0.956, "LDA": 0.95, "PBE0": 0.956, "ωB97M-V": 0.957, "Hartree–Fock": 0.966, "MP2": 0.956, "CCSD(T)": 0.957}, {"member": "Cl", "r²SCAN": 0.966, "LDA": 0.959, "PBE0": 0.966, "ωB97M-V": 0.967, "Hartree–Fock": 0.975, "MP2": 0.966, "CCSD(T)": 0.967}, {"member": "Ar", "r²SCAN": 0.986, "LDA": 0.979, "PBE0": 0.986, "ωB97M-V": 0.988, "Hartree–Fock": 0.997, "MP2": 0.987, "CCSD(T)": 0.988}, {"member": "K", "r²SCAN": 0.987, "LDA": 0.979, "PBE0": 0.988, "ωB97M-V": 0.99, "Hartree–Fock": 1.001, "MP2": 0.989, "CCSD(T)": 0.991}, {"member": "Ca", "r²SCAN": 0.979, "LDA": 0.972, "PBE0": 0.981, "ωB97M-V": 0.983, "Hartree–Fock": 0.995, "MP2": 0.983, "CCSD(T)": 0.985}, {"member": "Sc", "r²SCAN": 0.963, "LDA": 0.955, "PBE0": 0.964, "ωB97M-V": 0.967, "Hartree–Fock": 0.978, "MP2": 0.964, "CCSD(T)": 0.968}, {"member": "Ti", "r²SCAN": 0.95, "LDA": 0.941, "PBE0": 0.95, "ωB97M-V": 0.952, "Hartree–Fock": 0.966, "MP2": 0.948, "CCSD(T)": 0.953}, {"member": "V", "r²SCAN": 0.939, "LDA": 0.93, "PBE0": 0.939, "ωB97M-V": 0.941, "Hartree–Fock": 0.956, "MP2": 0.936, "CCSD(T)": 0.941}, {"member": "Cr", "r²SCAN": 0.932, "LDA": 0.922, "PBE0": 0.932, "ωB97M-V": 0.933, "Hartree–Fock": 0.949, "MP2": 0.927, "CCSD(T)": 0.933}, {"member": "Mn", "r²SCAN": 0.921, "LDA": 0.911, "PBE0": 0.922, "ωB97M-V": 0.924, "Hartree–Fock": 0.943, "MP2": 0.916, "CCSD(T)": 0.924}, {"member": "Fe", "r²SCAN": 0.907, "LDA": 0.898, "PBE0": 0.908, "ωB97M-V": 0.909, "Hartree–Fock": 0.926, "MP2": 0.902, "CCSD(T)": 0.909}, {"member": "Co", "r²SCAN": 0.9, "LDA": 0.893, "PBE0": 0.901, "ωB97M-V": 0.903, "Hartree–Fock": 0.916, "MP2": 0.897, "CCSD(T)": 0.902}, {"member": "Ni", "r²SCAN": 0.9, "LDA": 0.894, "PBE0": 0.9, "ωB97M-V": 0.902, "Hartree–Fock": 0.912, "MP2": 0.898, "CCSD(T)": 0.9}, {"member": "Cu", "r²SCAN": 0.917, "LDA": 0.913, "PBE0": 0.918, "ωB97M-V": 0.919, "Hartree–Fock": 0.922, "MP2": 0.919, "CCSD(T)": 0.919}, {"member": "Zn", "r²SCAN": 0.947, "LDA": 0.943, "PBE0": 0.948, "ωB97M-V": 0.949, "Hartree–Fock": 0.953, "MP2": 0.948, "CCSD(T)": 0.949}, {"member": "Ga", "r²SCAN": 0.975, "LDA": 0.97, "PBE0": 0.976, "ωB97M-V": 0.978, "Hartree–Fock": 0.983, "MP2": 0.976, "CCSD(T)": 0.977}, {"member": "Ge", "r²SCAN": 0.999, "LDA": 0.994, "PBE0": 1.0, "ωB97M-V": 1.002, "Hartree–Fock": 1.008, "MP2": 1.0, "CCSD(T)": 1.002}, {"member": "As", "r²SCAN": 1.021, "LDA": 1.015, "PBE0": 1.022, "ωB97M-V": 1.023, "Hartree–Fock": 1.032, "MP2": 1.023, "CCSD(T)": 1.024}, {"member": "Se", "r²SCAN": 1.034, "LDA": 1.027, "PBE0": 1.034, "ωB97M-V": 1.035, "Hartree–Fock": 1.044, "MP2": 1.034, "CCSD(T)": 1.036}, {"member": "Br", "r²SCAN": 1.054, "LDA": 1.047, "PBE0": 1.054, "ωB97M-V": 1.056, "Hartree–Fock": 1.063, "MP2": 1.054, "CCSD(T)": 1.056}, {"member": "Kr", "r²SCAN": 1.082, "LDA": 1.075, "PBE0": 1.082, "ωB97M-V": 1.085, "Hartree–Fock": 1.092, "MP2": 1.084, "CCSD(T)": 1.085}, {"member": "Rb", "r²SCAN": 1.09, "LDA": 1.083, "PBE0": 1.09, "ωB97M-V": 1.093, "Hartree–Fock": 1.103, "MP2": 1.093, "CCSD(T)": 1.094}, {"member": "Sr", "r²SCAN": 1.09, "LDA": 1.083, "PBE0": 1.091, "ωB97M-V": 1.094, "Hartree–Fock": 1.104, "MP2": 1.095, "CCSD(T)": 1.096}, {"member": "Y", "r²SCAN": 1.081, "LDA": 1.073, "PBE0": 1.081, "ωB97M-V": 1.084, "Hartree–Fock": 1.093, "MP2": 1.083, "CCSD(T)": 1.086}, {"member": "Zr", "r²SCAN": 1.071, "LDA": 1.062, "PBE0": 1.07, "ωB97M-V": 1.073, "Hartree–Fock": 1.083, "MP2": 1.072, "CCSD(T)": 1.075}, {"member": "Nb", "r²SCAN": 1.061, "LDA": 1.052, "PBE0": 1.06, "ωB97M-V": 1.062, "Hartree–Fock": 1.073, "MP2": 1.06, "CCSD(T)": 1.063}, {"member": "Mo", "r²SCAN": 1.052, "LDA": 1.043, "PBE0": 1.051, "ωB97M-V": 1.053, "Hartree–Fock": 1.066, "MP2": 1.051, "CCSD(T)": 1.054}, {"member": "Tc", "r²SCAN": 1.038, "LDA": 1.031, "PBE0": 1.038, "ωB97M-V": 1.04, "Hartree–Fock": 1.053, "MP2": 1.038, "CCSD(T)": 1.042}, {"member": "Ru", "r²SCAN": 1.03, "LDA": 1.022, "PBE0": 1.029, "ωB97M-V": 1.03, "Hartree–Fock": 1.041, "MP2": 1.028, "CCSD(T)": 1.031}, {"member": "Rh", "r²SCAN": 1.025, "LDA": 1.018, "PBE0": 1.025, "ωB97M-V": 1.026, "Hartree–Fock": 1.035, "MP2": 1.023, "CCSD(T)": 1.026}, {"member": "Pd", "r²SCAN": 1.027, "LDA": 1.022, "PBE0": 1.028, "ωB97M-V": 1.03, "Hartree–Fock": 1.036, "MP2": 1.027, "CCSD(T)": 1.029}, {"member": "Ag", "r²SCAN": 1.046, "LDA": 1.04, "PBE0": 1.046, "ωB97M-V": 1.047, "Hartree–Fock": 1.054, "MP2": 1.045, "CCSD(T)": 1.047}, {"member": "Cd", "r²SCAN": 1.069, "LDA": 1.063, "PBE0": 1.069, "ωB97M-V": 1.07, "Hartree–Fock": 1.076, "MP2": 1.069, "CCSD(T)": 1.071}, {"member": "In", "r²SCAN": 1.09, "LDA": 1.083, "PBE0": 1.09, "ωB97M-V": 1.091, "Hartree–Fock": 1.098, "MP2": 1.09, "CCSD(T)": 1.092}, {"member": "Sn", "r²SCAN": 1.109, "LDA": 1.102, "PBE0": 1.109, "ωB97M-V": 1.111, "Hartree–Fock": 1.118, "MP2": 1.109, "CCSD(T)": 1.111}, {"member": "Sb", "r²SCAN": 1.13, "LDA": 1.121, "PBE0": 1.129, "ωB97M-V": 1.131, "Hartree–Fock": 1.14, "MP2": 1.13, "CCSD(T)": 1.132}, {"member": "Te", "r²SCAN": 1.142, "LDA": 1.134, "PBE0": 1.141, "ωB97M-V": 1.143, "Hartree–Fock": 1.152, "MP2": 1.142, "CCSD(T)": 1.144}, {"member": "I", "r²SCAN": 1.161, "LDA": 1.153, "PBE0": 1.16, "ωB97M-V": 1.163, "Hartree–Fock": 1.171, "MP2": 1.162, "CCSD(T)": 1.164}, {"member": "Xe", "r²SCAN": 1.185, "LDA": 1.177, "PBE0": 1.185, "ωB97M-V": 1.188, "Hartree–Fock": 1.197, "MP2": 1.188, "CCSD(T)": 1.189}, {"member": "Cs", "r²SCAN": 1.186, "LDA": 1.178, "PBE0": 1.186, "ωB97M-V": 1.189, "Hartree–Fock": 1.202, "MP2": 1.19, "CCSD(T)": 1.191}, {"member": "Ba", "r²SCAN": 1.176, "LDA": 1.168, "PBE0": 1.177, "ωB97M-V": 1.181, "Hartree–Fock": 1.195, "MP2": 1.184, "CCSD(T)": 1.185}, {"member": "La", "r²SCAN": 1.154, "LDA": 1.145, "PBE0": 1.155, "ωB97M-V": 1.158, "Hartree–Fock": 1.176, "MP2": 1.162, "CCSD(T)": 1.164}, {"member": "Lu", "r²SCAN": 1.078, "LDA": 1.072, "PBE0": 1.081, "ωB97M-V": 1.083, "Hartree–Fock": 1.094, "MP2": 1.075, "CCSD(T)": 1.082}, {"member": "Hf", "r²SCAN": 1.083, "LDA": 1.076, "PBE0": 1.085, "ωB97M-V": 1.087, "Hartree–Fock": 1.098, "MP2": 1.08, "CCSD(T)": 1.086}, {"member": "Ta", "r²SCAN": 1.083, "LDA": 1.075, "PBE0": 1.084, "ωB97M-V": 1.087, "Hartree–Fock": 1.099, "MP2": 1.08, "CCSD(T)": 1.085}, {"member": "W", "r²SCAN": 1.083, "LDA": 1.074, "PBE0": 1.083, "ωB97M-V": 1.084, "Hartree–Fock": 1.1, "MP2": 1.078, "CCSD(T)": 1.083}, {"member": "Re", "r²SCAN": 1.08, "LDA": 1.072, "PBE0": 1.08, "ωB97M-V": 1.083, "Hartree–Fock": 1.096, "MP2": 1.077, "CCSD(T)": 1.082}, {"member": "Os", "r²SCAN": 1.073, "LDA": 1.066, "PBE0": 1.074, "ωB97M-V": 1.076, "Hartree–Fock": 1.086, "MP2": 1.071, "CCSD(T)": 1.075}, {"member": "Pt", "r²SCAN": 1.075, "LDA": 1.069, "PBE0": 1.076, "ωB97M-V": 1.077, "Hartree–Fock": 1.085, "MP2": 1.073, "CCSD(T)": 1.076}, {"member": "Au", "r²SCAN": 1.093, "LDA": 1.087, "PBE0": 1.094, "ωB97M-V": 1.095, "Hartree–Fock": 1.102, "MP2": 1.093, "CCSD(T)": 1.095}, {"member": "Hg", "r²SCAN": 1.119, "LDA": 1.112, "PBE0": 1.119, "ωB97M-V": 1.12, "Hartree–Fock": 1.126, "MP2": 1.119, "CCSD(T)": 1.121}, {"member": "Tl", "r²SCAN": 1.138, "LDA": 1.131, "PBE0": 1.137, "ωB97M-V": 1.139, "Hartree–Fock": 1.146, "MP2": 1.138, "CCSD(T)": 1.14}, {"member": "Pb", "r²SCAN": 1.156, "LDA": 1.148, "PBE0": 1.155, "ωB97M-V": 1.157, "Hartree–Fock": 1.164, "MP2": 1.156, "CCSD(T)": 1.158}, {"member": "Bi", "r²SCAN": 1.176, "LDA": 1.167, "PBE0": 1.174, "ωB97M-V": 1.176, "Hartree–Fock": 1.186, "MP2": 1.176, "CCSD(T)": 1.178}], "agreement": {"margin": 0.005, "all methods but Hartree–Fock": {"on_each_member's_sign": {"agree": 68, "disagree": 0}, "on_each_pair's_order": {"agree": 2195, "disagree": 0, "too_close_to_tell": 83}}, "all methods": {"on_each_member's_sign": {"agree": 68, "disagree": 0}, "on_each_pair's_order": {"agree": 2175, "disagree": 2, "too_close_to_tell": 101}}, "LDA against r²SCAN": {"on_each_member's_sign": {"agree": 68, "disagree": 0}, "on_each_pair's_order": {"agree": 2209, "disagree": 0, "too_close_to_tell": 69}, "mean_difference": -0.00681, "mean_absolute_difference_as_percent_of_the_mean_size": 0.7, "mean_absolute_difference_in_changes_between_members_as_percent_of_their_mean_size": 1.2}, "PBE0 against r²SCAN": {"on_each_member's_sign": {"agree": 68, "disagree": 0}, "on_each_pair's_order": {"agree": 2212, "disagree": 0, "too_close_to_tell": 66}, "mean_difference": 0.000132, "mean_absolute_difference_as_percent_of_the_mean_size": 0.1, "mean_absolute_difference_in_changes_between_members_as_percent_of_their_mean_size": 0.6}, "ωB97M-V against r²SCAN": {"on_each_member's_sign": {"agree": 68, "disagree": 0}, "on_each_pair's_order": {"agree": 2211, "disagree": 0, "too_close_to_tell": 67}, "mean_difference": 0.00185, "mean_absolute_difference_as_percent_of_the_mean_size": 0.2, "mean_absolute_difference_in_changes_between_members_as_percent_of_their_mean_size": 0.9}, "MP2 against r²SCAN": {"on_each_member's_sign": {"agree": 68, "disagree": 0}, "on_each_pair's_order": {"agree": 2206, "disagree": 0, "too_close_to_tell": 72}, "mean_difference": 0.000103, "mean_absolute_difference_as_percent_of_the_mean_size": 0.2, "mean_absolute_difference_in_changes_between_members_as_percent_of_their_mean_size": 1.6}, "CCSD(T) against r²SCAN": {"on_each_member's_sign": {"agree": 68, "disagree": 0}, "on_each_pair's_order": {"agree": 2211, "disagree": 0, "too_close_to_tell": 67}, "mean_difference": 0.00229, "mean_absolute_difference_as_percent_of_the_mean_size": 0.2, "mean_absolute_difference_in_changes_between_members_as_percent_of_their_mean_size": 1.2}, "Hartree–Fock against r²SCAN": {"on_each_member's_sign": {"agree": 68, "disagree": 0}, "on_each_pair's_order": {"agree": 2189, "disagree": 0, "too_close_to_tell": 89}, "mean_difference": 0.0106, "mean_absolute_difference_as_percent_of_the_mean_size": 1.1, "mean_absolute_difference_in_changes_between_members_as_percent_of_their_mean_size": 3.4}}}, {"quantity": "the closest approach at 100 eV less the ZBL formula's, in % of that", "methods_and_checks": [{"for": ["H", "He", "Li", "Be", "B", "C", "N", "O", "F", "Na", "Mg", "Al", "Si", "P", "S", "Cl", "Ar", "K", "Ca", "Sc", "Ti", "V", "Cr", "Mn", "Fe", "Co", "Ni", "Cu", "Zn", "Ga", "Ge", "As", "Se", "Br", "Kr", "Rb", "Sr", "Y", "Zr", "Nb", "Mo", "Ru", "Rh", "Pd", "Ag", "Cd", "In", "Sn", "Sb", "Te", "I", "Xe", "Cs", "Ba", "La", "Lu", "Hf", "Ta", "W", "Re", "Os", "Pt", "Au", "Hg", "Tl", "Pb", "Bi"], "about": "All-electron calculations in PySCF, spin-unrestricted, with scalar relativity (spin-free X2C), Gaussian nuclei, density fitting and no spin–orbit coupling. The basis is Dyall's uncontracted all-electron triple-zeta one, to which we added even-tempered diffuse functions, and d and f functions in its gaps. It has no counterpoise correction. Of the functionals, r²SCAN is the main one, and only ωB97M-V has a term for dispersion. At each distance r²SCAN searched the spins and the numbers of filled σ, π, δ and φ orbitals, in the like double-zeta basis, with real orbitals and the symmetry C2v. It moved one electron at a time, tried the neighbouring distances' configurations and orbitals, and tried opposite spins on the two atoms. The other methods ranked up to twelve of its configurations within 2 eV of its lowest, in that basis. Its own lowest few and each of theirs were then run in the triple-zeta basis, where each method gives its lowest. They all start from r²SCAN's orbitals, so they can miss a state that it puts higher or lacks, as where Hartree–Fock would part the two spins further, or slide into another of the same symmetry. No solution's stability was tested, so one may be a saddle point, and too high. For each free atom, up to eight within 2 eV were run in every method. A d-block atom was also run from every high-spin filling of its s and d orbitals, and of their hybrids. Under about 100 eV, Hartree–Fock then made a like search of its own for the pair, and gives the lower of its two results. MP2 and CCSD(T) weren't run on that search's states. The turning point of a head-on collision with that energy in the centre-of-mass frame, by interpolating each method's energies. MP2 and CCSD(T) freeze the inner shells of heavy pairs. Hartree–Fock has no correlation, so it's also tallied apart. Pairs of noble gases missed our check against 26 curves of 14 pairs, which were fitted to the scattering of fast beams between 1954 and 1974, and mostly come from one review (Leonas, Sov. Phys. Usp. 15, 266 (1973)). At the middles of those curves, from 0.4 to 78 eV, r²SCAN's closest approach is off by a mean 5.4% (the mark was 5%, the signed mean is +3.7% and the worst 13%), CCSD(T)'s by 5.4% and the ZBL formula's by 9.7%. In its changes between pairs, of a mean 0.61 Å, r²SCAN is off by 21% (the mark was a third), with the right sign in 219 of the 222 over 0.1 Å. Other pairs are unchecked."}, {"for": ["Tc"], "about": "All-electron calculations in PySCF, spin-unrestricted, with scalar relativity (spin-free X2C), Gaussian nuclei, density fitting and no spin–orbit coupling. The basis is Dyall's uncontracted all-electron triple-zeta one, to which we added even-tempered diffuse functions, and d and f functions in its gaps. It has no counterpoise correction. Of the functionals, r²SCAN is the main one, and only ωB97M-V has a term for dispersion. At each distance r²SCAN searched the spins and the numbers of filled σ, π, δ and φ orbitals, in the like double-zeta basis, with real orbitals and the symmetry C2v. It moved one electron at a time, tried the neighbouring distances' configurations and orbitals, and tried opposite spins on the two atoms. The other methods ranked up to twelve of its configurations within 2 eV of its lowest, in that basis. Its own lowest few and each of theirs were then run in the triple-zeta basis, where each method gives its lowest. They all start from r²SCAN's orbitals, so they can miss a state that it puts higher or lacks, as where Hartree–Fock would part the two spins further, or slide into another of the same symmetry. No solution's stability was tested, so one may be a saddle point, and too high. For each free atom, up to eight within 2 eV were run in every method. A d-block atom was also run from every high-spin filling of its s and d orbitals, and of their hybrids. Under about 100 eV, Hartree–Fock then made a like search of its own for the pair, and gives the lower of its two results. MP2 and CCSD(T) weren't run on that search's states. Since r²SCAN doesn't keep Tc's d⁵s², every method, with MP2 and CCSD(T), was also run under about 15 eV from the free atoms' Hartree–Fock orbitals, with Tc in that state and any spins opposed, and gives its lowest result. The turning point of a head-on collision with that energy in the centre-of-mass frame, by interpolating each method's energies. MP2 and CCSD(T) freeze the inner shells of heavy pairs. Hartree–Fock has no correlation, so it's also tallied apart. Pairs of noble gases missed our check against 26 curves of 14 pairs, which were fitted to the scattering of fast beams between 1954 and 1974, and mostly come from one review (Leonas, Sov. Phys. Usp. 15, 266 (1973)). At the middles of those curves, from 0.4 to 78 eV, r²SCAN's closest approach is off by a mean 5.4% (the mark was 5%, the signed mean is +3.7% and the worst 13%), CCSD(T)'s by 5.4% and the ZBL formula's by 9.7%. In its changes between pairs, of a mean 0.61 Å, r²SCAN is off by 21% (the mark was a third), with the right sign in 219 of the 222 over 0.1 Å. Other pairs are unchecked."}], "members": [{"member": "H", "r²SCAN": 5.5, "LDA": 5.2, "PBE0": 5.5, "ωB97M-V": 5.5, "Hartree–Fock": 5.8, "MP2": 5.5, "CCSD(T)": 5.4}, {"member": "He", "r²SCAN": 4.3, "LDA": 3.8, "PBE0": 4.2, "ωB97M-V": 4.2, "Hartree–Fock": 4.6, "MP2": 4.2, "CCSD(T)": 4.2}, {"member": "Li", "r²SCAN": 4.9, "LDA": 4.2, "PBE0": 4.8, "ωB97M-V": 4.9, "Hartree–Fock": 5.4, "MP2": 4.9, "CCSD(T)": 4.8}, {"member": "Be", "r²SCAN": 7.6, "LDA": 6.9, "PBE0": 7.7, "ωB97M-V": 7.8, "Hartree–Fock": 8.4, "MP2": 7.8, "CCSD(T)": 7.8}, {"member": "B", "r²SCAN": 6.5, "LDA": 5.8, "PBE0": 6.5, "ωB97M-V": 6.7, "Hartree–Fock": 7.3, "MP2": 6.7, "CCSD(T)": 6.8}, {"member": "C", "r²SCAN": 3.2, "LDA": 2.5, "PBE0": 3.1, "ωB97M-V": 3.3, "Hartree–Fock": 3.9, "MP2": 3.3, "CCSD(T)": 3.4}, {"member": "N", "r²SCAN": 0.1, "LDA": -0.5, "PBE0": 0.0, "ωB97M-V": 0.1, "Hartree–Fock": 0.8, "MP2": 0.2, "CCSD(T)": 0.2}, {"member": "O", "r²SCAN": -3.1, "LDA": -3.6, "PBE0": -3.1, "ωB97M-V": -3.0, "Hartree–Fock": -2.5, "MP2": -3.0, "CCSD(T)": -3.0}, {"member": "F", "r²SCAN": -3.6, "LDA": -4.1, "PBE0": -3.6, "ωB97M-V": -3.5, "Hartree–Fock": -3.3, "MP2": -3.5, "CCSD(T)": -3.5}, {"member": "Na", "r²SCAN": 1.5, "LDA": 0.8, "PBE0": 1.5, "ωB97M-V": 1.6, "Hartree–Fock": 2.1, "MP2": 1.6, "CCSD(T)": 1.6}, {"member": "Mg", "r²SCAN": 4.7, "LDA": 4.0, "PBE0": 4.6, "ωB97M-V": 4.8, "Hartree–Fock": 5.3, "MP2": 4.7, "CCSD(T)": 4.7}, {"member": "Al", "r²SCAN": 7.1, "LDA": 6.4, "PBE0": 7.0, "ωB97M-V": 7.1, "Hartree–Fock": 7.7, "MP2": 7.1, "CCSD(T)": 7.1}, {"member": "Si", "r²SCAN": 8.0, "LDA": 7.3, "PBE0": 8.0, "ωB97M-V": 8.1, "Hartree–Fock": 8.8, "MP2": 8.1, "CCSD(T)": 8.2}, {"member": "P", "r²SCAN": 8.0, "LDA": 7.3, "PBE0": 7.9, "ωB97M-V": 8.0, "Hartree–Fock": 9.0, "MP2": 8.1, "CCSD(T)": 8.1}, {"member": "S", "r²SCAN": 6.9, "LDA": 6.1, "PBE0": 6.8, "ωB97M-V": 6.9, "Hartree–Fock": 7.9, "MP2": 6.8, "CCSD(T)": 7.0}, {"member": "Cl", "r²SCAN": 6.7, "LDA": 5.9, "PBE0": 6.6, "ωB97M-V": 6.8, "Hartree–Fock": 7.7, "MP2": 6.7, "CCSD(T)": 6.8}, {"member": "Ar", "r²SCAN": 7.8, "LDA": 7.0, "PBE0": 7.7, "ωB97M-V": 8.0, "Hartree–Fock": 8.9, "MP2": 7.9, "CCSD(T)": 7.9}, {"member": "K", "r²SCAN": 6.8, "LDA": 5.9, "PBE0": 6.8, "ωB97M-V": 7.1, "Hartree–Fock": 8.3, "MP2": 7.0, "CCSD(T)": 7.2}, {"member": "Ca", "r²SCAN": 4.9, "LDA": 4.1, "PBE0": 5.0, "ωB97M-V": 5.3, "Hartree–Fock": 6.5, "MP2": 5.3, "CCSD(T)": 5.5}, {"member": "Sc", "r²SCAN": 2.3, "LDA": 1.4, "PBE0": 2.4, "ωB97M-V": 2.7, "Hartree–Fock": 3.9, "MP2": 2.4, "CCSD(T)": 2.8}, {"member": "Ti", "r²SCAN": 0.0, "LDA": -1.0, "PBE0": 0.0, "ωB97M-V": 0.3, "Hartree–Fock": 1.7, "MP2": -0.2, "CCSD(T)": 0.3}, {"member": "V", "r²SCAN": -1.9, "LDA": -2.8, "PBE0": -1.9, "ωB97M-V": -1.7, "Hartree–Fock": -0.2, "MP2": -2.2, "CCSD(T)": -1.7}, {"member": "Cr", "r²SCAN": -3.4, "LDA": -4.4, "PBE0": -3.3, "ωB97M-V": -3.2, "Hartree–Fock": -1.5, "MP2": -3.8, "CCSD(T)": -3.2}, {"member": "Mn", "r²SCAN": -5.2, "LDA": -6.2, "PBE0": -5.1, "ωB97M-V": -4.9, "Hartree–Fock": -2.9, "MP2": -5.7, "CCSD(T)": -4.8}, {"member": "Fe", "r²SCAN": -7.2, "LDA": -8.2, "PBE0": -7.1, "ωB97M-V": -7.0, "Hartree–Fock": -5.3, "MP2": -7.8, "CCSD(T)": -7.0}, {"member": "Co", "r²SCAN": -8.5, "LDA": -9.3, "PBE0": -8.4, "ωB97M-V": -8.2, "Hartree–Fock": -6.9, "MP2": -8.8, "CCSD(T)": -8.3}, {"member": "Ni", "r²SCAN": -9.1, "LDA": -9.7, "PBE0": -9.1, "ωB97M-V": -8.9, "Hartree–Fock": -7.9, "MP2": -9.3, "CCSD(T)": -9.1}, {"member": "Cu", "r²SCAN": -7.9, "LDA": -8.3, "PBE0": -7.8, "ωB97M-V": -7.7, "Hartree–Fock": -7.4, "MP2": -7.7, "CCSD(T)": -7.7}, {"member": "Zn", "r²SCAN": -5.4, "LDA": -5.8, "PBE0": -5.3, "ωB97M-V": -5.2, "Hartree–Fock": -4.9, "MP2": -5.3, "CCSD(T)": -5.2}, {"member": "Ga", "r²SCAN": -3.1, "LDA": -3.6, "PBE0": -3.0, "ωB97M-V": -2.9, "Hartree–Fock": -2.3, "MP2": -3.0, "CCSD(T)": -2.9}, {"member": "Ge", "r²SCAN": -1.2, "LDA": -1.8, "PBE0": -1.1, "ωB97M-V": -1.0, "Hartree–Fock": -0.3, "MP2": -1.1, "CCSD(T)": -1.0}, {"member": "As", "r²SCAN": 0.5, "LDA": -0.2, "PBE0": 0.5, "ωB97M-V": 0.6, "Hartree–Fock": 1.5, "MP2": 0.6, "CCSD(T)": 0.7}, {"member": "Se", "r²SCAN": 1.2, "LDA": 0.5, "PBE0": 1.2, "ωB97M-V": 1.4, "Hartree–Fock": 2.2, "MP2": 1.2, "CCSD(T)": 1.4}, {"member": "Br", "r²SCAN": 2.7, "LDA": 2.1, "PBE0": 2.7, "ωB97M-V": 2.9, "Hartree–Fock": 3.6, "MP2": 2.8, "CCSD(T)": 2.9}, {"member": "Kr", "r²SCAN": 5.0, "LDA": 4.3, "PBE0": 5.0, "ωB97M-V": 5.3, "Hartree–Fock": 6.0, "MP2": 5.2, "CCSD(T)": 5.3}, {"member": "Rb", "r²SCAN": 5.3, "LDA": 4.6, "PBE0": 5.3, "ωB97M-V": 5.7, "Hartree–Fock": 6.6, "MP2": 5.6, "CCSD(T)": 5.7}, {"member": "Sr", "r²SCAN": 4.9, "LDA": 4.2, "PBE0": 5.0, "ωB97M-V": 5.3, "Hartree–Fock": 6.3, "MP2": 5.3, "CCSD(T)": 5.5}, {"member": "Y", "r²SCAN": 3.7, "LDA": 2.9, "PBE0": 3.6, "ωB97M-V": 3.9, "Hartree–Fock": 4.8, "MP2": 3.9, "CCSD(T)": 4.1}, {"member": "Zr", "r²SCAN": 2.3, "LDA": 1.5, "PBE0": 2.2, "ωB97M-V": 2.5, "Hartree–Fock": 3.4, "MP2": 2.4, "CCSD(T)": 2.6}, {"member": "Nb", "r²SCAN": 1.0, "LDA": 0.1, "PBE0": 0.9, "ωB97M-V": 1.0, "Hartree–Fock": 2.1, "MP2": 0.9, "CCSD(T)": 1.1}, {"member": "Mo", "r²SCAN": -0.2, "LDA": -1.1, "PBE0": -0.3, "ωB97M-V": -0.2, "Hartree–Fock": 1.1, "MP2": -0.3, "CCSD(T)": 0.0}, {"member": "Tc", "r²SCAN": -1.9, "LDA": -2.6, "PBE0": -1.9, "ωB97M-V": -1.8, "Hartree–Fock": -0.5, "MP2": -1.9, "CCSD(T)": -1.5}, {"member": "Ru", "r²SCAN": -3.0, "LDA": -3.7, "PBE0": -3.0, "ωB97M-V": -3.0, "Hartree–Fock": -1.9, "MP2": -3.1, "CCSD(T)": -2.9}, {"member": "Rh", "r²SCAN": -3.8, "LDA": -4.4, "PBE0": -3.8, "ωB97M-V": -3.7, "Hartree–Fock": -2.9, "MP2": -3.9, "CCSD(T)": -3.6}, {"member": "Pd", "r²SCAN": -3.8, "LDA": -4.4, "PBE0": -3.8, "ωB97M-V": -3.6, "Hartree–Fock": -3.1, "MP2": -3.9, "CCSD(T)": -3.7}, {"member": "Ag", "r²SCAN": -2.4, "LDA": -3.0, "PBE0": -2.4, "ωB97M-V": -2.3, "Hartree–Fock": -1.7, "MP2": -2.5, "CCSD(T)": -2.3}, {"member": "Cd", "r²SCAN": -0.5, "LDA": -1.1, "PBE0": -0.5, "ωB97M-V": -0.4, "Hartree–Fock": 0.1, "MP2": -0.5, "CCSD(T)": -0.4}, {"member": "In", "r²SCAN": 1.1, "LDA": 0.5, "PBE0": 1.1, "ωB97M-V": 1.2, "Hartree–Fock": 1.9, "MP2": 1.1, "CCSD(T)": 1.3}, {"member": "Sn", "r²SCAN": 2.6, "LDA": 1.9, "PBE0": 2.5, "ωB97M-V": 2.7, "Hartree–Fock": 3.4, "MP2": 2.6, "CCSD(T)": 2.8}, {"member": "Sb", "r²SCAN": 4.2, "LDA": 3.4, "PBE0": 4.1, "ωB97M-V": 4.3, "Hartree–Fock": 5.2, "MP2": 4.3, "CCSD(T)": 4.4}, {"member": "Te", "r²SCAN": 5.1, "LDA": 4.3, "PBE0": 5.0, "ωB97M-V": 5.2, "Hartree–Fock": 6.0, "MP2": 5.0, "CCSD(T)": 5.2}, {"member": "I", "r²SCAN": 6.6, "LDA": 5.8, "PBE0": 6.5, "ωB97M-V": 6.7, "Hartree–Fock": 7.5, "MP2": 6.6, "CCSD(T)": 6.8}, {"member": "Xe", "r²SCAN": 8.5, "LDA": 7.7, "PBE0": 8.4, "ωB97M-V": 8.7, "Hartree–Fock": 9.6, "MP2": 8.7, "CCSD(T)": 8.9}, {"member": "Cs", "r²SCAN": 8.3, "LDA": 7.5, "PBE0": 8.3, "ωB97M-V": 8.6, "Hartree–Fock": 9.7, "MP2": 8.7, "CCSD(T)": 8.8}, {"member": "Ba", "r²SCAN": 7.1, "LDA": 6.4, "PBE0": 7.2, "ωB97M-V": 7.5, "Hartree–Fock": 8.8, "MP2": 7.8, "CCSD(T)": 7.9}, {"member": "La", "r²SCAN": 4.9, "LDA": 4.0, "PBE0": 5.0, "ωB97M-V": 5.2, "Hartree–Fock": 6.9, "MP2": 5.6, "CCSD(T)": 5.8}, {"member": "Lu", "r²SCAN": -4.7, "LDA": -5.3, "PBE0": -4.5, "ωB97M-V": -4.3, "Hartree–Fock": -3.3, "MP2": -5.0, "CCSD(T)": -4.4}, {"member": "Hf", "r²SCAN": -4.5, "LDA": -5.1, "PBE0": -4.3, "ωB97M-V": -4.1, "Hartree–Fock": -3.2, "MP2": -4.7, "CCSD(T)": -4.2}, {"member": "Ta", "r²SCAN": -4.7, "LDA": -5.3, "PBE0": -4.5, "ωB97M-V": -4.3, "Hartree–Fock": -3.3, "MP2": -4.9, "CCSD(T)": -4.4}, {"member": "W", "r²SCAN": -4.8, "LDA": -5.6, "PBE0": -4.8, "ωB97M-V": -4.7, "Hartree–Fock": -3.3, "MP2": -5.2, "CCSD(T)": -4.8}, {"member": "Re", "r²SCAN": -5.3, "LDA": -5.9, "PBE0": -5.2, "ωB97M-V": -5.0, "Hartree–Fock": -3.8, "MP2": -5.5, "CCSD(T)": -5.1}, {"member": "Os", "r²SCAN": -6.0, "LDA": -6.6, "PBE0": -5.9, "ωB97M-V": -5.7, "Hartree–Fock": -4.8, "MP2": -6.2, "CCSD(T)": -5.8}, {"member": "Pt", "r²SCAN": -6.1, "LDA": -6.7, "PBE0": -6.1, "ωB97M-V": -5.9, "Hartree–Fock": -5.2, "MP2": -6.3, "CCSD(T)": -6.0}, {"member": "Au", "r²SCAN": -4.6, "LDA": -5.2, "PBE0": -4.6, "ωB97M-V": -4.5, "Hartree–Fock": -3.9, "MP2": -4.7, "CCSD(T)": -4.5}, {"member": "Hg", "r²SCAN": -2.6, "LDA": -3.1, "PBE0": -2.6, "ωB97M-V": -2.5, "Hartree–Fock": -2.0, "MP2": -2.6, "CCSD(T)": -2.4}, {"member": "Tl", "r²SCAN": -1.1, "LDA": -1.7, "PBE0": -1.1, "ωB97M-V": -1.0, "Hartree–Fock": -0.4, "MP2": -1.0, "CCSD(T)": -0.9}, {"member": "Pb", "r²SCAN": 0.3, "LDA": -0.3, "PBE0": 0.3, "ωB97M-V": 0.4, "Hartree–Fock": 1.1, "MP2": 0.4, "CCSD(T)": 0.5}, {"member": "Bi", "r²SCAN": 1.9, "LDA": 1.2, "PBE0": 1.8, "ωB97M-V": 2.0, "Hartree–Fock": 2.8, "MP2": 2.0, "CCSD(T)": 2.1}], "agreement": {"margin": 0.5, "all methods but Hartree–Fock": {"on_each_member's_sign": {"agree": 59, "disagree": 0, "too_close_to_tell": 9}, "on_each_pair's_order": {"agree": 2103, "disagree": 0, "too_close_to_tell": 175}}, "all methods": {"on_each_member's_sign": {"agree": 55, "disagree": 2, "too_close_to_tell": 11}, "on_each_pair's_order": {"agree": 2057, "disagree": 7, "too_close_to_tell": 214}}, "LDA against r²SCAN": {"on_each_member's_sign": {"agree": 59, "disagree": 0, "too_close_to_tell": 9}, "on_each_pair's_order": {"agree": 2125, "disagree": 0, "too_close_to_tell": 153}, "mean_difference": -0.699, "mean_absolute_difference_as_percent_of_the_mean_size": 16.2, "mean_absolute_difference_in_changes_between_members_as_percent_of_their_mean_size": 2.8}, "PBE0 against r²SCAN": {"on_each_member's_sign": {"agree": 62, "disagree": 0, "too_close_to_tell": 6}, "on_each_pair's_order": {"agree": 2132, "disagree": 0, "too_close_to_tell": 146}, "mean_difference": 0.00294, "mean_absolute_difference_as_percent_of_the_mean_size": 1.4, "mean_absolute_difference_in_changes_between_members_as_percent_of_their_mean_size": 1.6}, "ωB97M-V against r²SCAN": {"on_each_member's_sign": {"agree": 62, "disagree": 0, "too_close_to_tell": 6}, "on_each_pair's_order": {"agree": 2126, "disagree": 0, "too_close_to_tell": 152}, "mean_difference": 0.172, "mean_absolute_difference_as_percent_of_the_mean_size": 4.1, "mean_absolute_difference_in_changes_between_members_as_percent_of_their_mean_size": 2.4}, "MP2 against r²SCAN": {"on_each_member's_sign": {"agree": 62, "disagree": 0, "too_close_to_tell": 6}, "on_each_pair's_order": {"agree": 2120, "disagree": 0, "too_close_to_tell": 158}, "mean_difference": 0.0147, "mean_absolute_difference_as_percent_of_the_mean_size": 3.9, "mean_absolute_difference_in_changes_between_members_as_percent_of_their_mean_size": 4.3}, "CCSD(T) against r²SCAN": {"on_each_member's_sign": {"agree": 62, "disagree": 0, "too_close_to_tell": 6}, "on_each_pair's_order": {"agree": 2128, "disagree": 0, "too_close_to_tell": 150}, "mean_difference": 0.219, "mean_absolute_difference_as_percent_of_the_mean_size": 5.3, "mean_absolute_difference_in_changes_between_members_as_percent_of_their_mean_size": 3.2}, "Hartree–Fock against r²SCAN": {"on_each_member's_sign": {"agree": 58, "disagree": 0, "too_close_to_tell": 10}, "on_each_pair's_order": {"agree": 2077, "disagree": 3, "too_close_to_tell": 198}, "mean_difference": 1.05, "mean_absolute_difference_as_percent_of_the_mean_size": 24.4, "mean_absolute_difference_in_changes_between_members_as_percent_of_their_mean_size": 8.6}}}, {"quantity": "the closest approach at 1000 eV, in Å", "methods_and_checks": [{"for": ["H", "He", "Li", "Be", "B", "C", "N", "O", "F", "Na", "Mg", "Al", "Si", "P", "S", "Cl", "Ar", "K", "Ca", "Sc", "Ti", "V", "Cr", "Mn", "Fe", "Co", "Ni", "Cu", "Zn", "Ga", "Ge", "As", "Se", "Br", "Kr", "Rb", "Sr", "Y", "Zr", "Nb", "Mo", "Ru", "Rh", "Pd", "Ag", "Cd", "In", "Sn", "Sb", "Te", "I", "Xe", "Cs", "Ba", "La", "Lu", "Hf", "Ta", "W", "Re", "Os", "Pt", "Au", "Hg", "Tl", "Pb", "Bi"], "about": "All-electron calculations in PySCF, spin-unrestricted, with scalar relativity (spin-free X2C), Gaussian nuclei, density fitting and no spin–orbit coupling. The basis is Dyall's uncontracted all-electron triple-zeta one, to which we added even-tempered diffuse functions, and d and f functions in its gaps. It has no counterpoise correction. Of the functionals, r²SCAN is the main one, and only ωB97M-V has a term for dispersion. At each distance r²SCAN searched the spins and the numbers of filled σ, π, δ and φ orbitals, in the like double-zeta basis, with real orbitals and the symmetry C2v. It moved one electron at a time, tried the neighbouring distances' configurations and orbitals, and tried opposite spins on the two atoms. The other methods ranked up to twelve of its configurations within 2 eV of its lowest, in that basis. Its own lowest few and each of theirs were then run in the triple-zeta basis, where each method gives its lowest. They all start from r²SCAN's orbitals, so they can miss a state that it puts higher or lacks, as where Hartree–Fock would part the two spins further, or slide into another of the same symmetry. No solution's stability was tested, so one may be a saddle point, and too high. For each free atom, up to eight within 2 eV were run in every method. A d-block atom was also run from every high-spin filling of its s and d orbitals, and of their hybrids. Under about 100 eV, Hartree–Fock then made a like search of its own for the pair, and gives the lower of its two results. MP2 and CCSD(T) weren't run on that search's states. The turning point of a head-on collision with that energy in the centre-of-mass frame, by interpolating each method's energies. MP2 and CCSD(T) freeze the inner shells of heavy pairs. Hartree–Fock has no correlation, so it's also tallied apart. Pairs of noble gases missed our check against 26 curves of 14 pairs, which were fitted to the scattering of fast beams between 1954 and 1974, and mostly come from one review (Leonas, Sov. Phys. Usp. 15, 266 (1973)). At the middles of those curves, from 0.4 to 78 eV, r²SCAN's closest approach is off by a mean 5.4% (the mark was 5%, the signed mean is +3.7% and the worst 13%), CCSD(T)'s by 5.4% and the ZBL formula's by 9.7%. In its changes between pairs, of a mean 0.61 Å, r²SCAN is off by 21% (the mark was a third), with the right sign in 219 of the 222 over 0.1 Å. Other pairs are unchecked."}, {"for": ["Tc"], "about": "All-electron calculations in PySCF, spin-unrestricted, with scalar relativity (spin-free X2C), Gaussian nuclei, density fitting and no spin–orbit coupling. The basis is Dyall's uncontracted all-electron triple-zeta one, to which we added even-tempered diffuse functions, and d and f functions in its gaps. It has no counterpoise correction. Of the functionals, r²SCAN is the main one, and only ωB97M-V has a term for dispersion. At each distance r²SCAN searched the spins and the numbers of filled σ, π, δ and φ orbitals, in the like double-zeta basis, with real orbitals and the symmetry C2v. It moved one electron at a time, tried the neighbouring distances' configurations and orbitals, and tried opposite spins on the two atoms. The other methods ranked up to twelve of its configurations within 2 eV of its lowest, in that basis. Its own lowest few and each of theirs were then run in the triple-zeta basis, where each method gives its lowest. They all start from r²SCAN's orbitals, so they can miss a state that it puts higher or lacks, as where Hartree–Fock would part the two spins further, or slide into another of the same symmetry. No solution's stability was tested, so one may be a saddle point, and too high. For each free atom, up to eight within 2 eV were run in every method. A d-block atom was also run from every high-spin filling of its s and d orbitals, and of their hybrids. Under about 100 eV, Hartree–Fock then made a like search of its own for the pair, and gives the lower of its two results. MP2 and CCSD(T) weren't run on that search's states. Since r²SCAN doesn't keep Tc's d⁵s², every method, with MP2 and CCSD(T), was also run under about 15 eV from the free atoms' Hartree–Fock orbitals, with Tc in that state and any spins opposed, and gives its lowest result. The turning point of a head-on collision with that energy in the centre-of-mass frame, by interpolating each method's energies. MP2 and CCSD(T) freeze the inner shells of heavy pairs. Hartree–Fock has no correlation, so it's also tallied apart. Pairs of noble gases missed our check against 26 curves of 14 pairs, which were fitted to the scattering of fast beams between 1954 and 1974, and mostly come from one review (Leonas, Sov. Phys. Usp. 15, 266 (1973)). At the middles of those curves, from 0.4 to 78 eV, r²SCAN's closest approach is off by a mean 5.4% (the mark was 5%, the signed mean is +3.7% and the worst 13%), CCSD(T)'s by 5.4% and the ZBL formula's by 9.7%. In its changes between pairs, of a mean 0.61 Å, r²SCAN is off by 21% (the mark was a third), with the right sign in 219 of the 222 over 0.1 Å. Other pairs are unchecked."}], "members": [{"member": "H", "r²SCAN": 0.126, "LDA": 0.126, "PBE0": 0.126, "ωB97M-V": 0.126, "Hartree–Fock": 0.126, "MP2": 0.126, "CCSD(T)": 0.126}, {"member": "He", "r²SCAN": 0.191, "LDA": 0.19, "PBE0": 0.191, "ωB97M-V": 0.191, "Hartree–Fock": 0.191, "MP2": 0.191, "CCSD(T)": 0.191}, {"member": "Li", "r²SCAN": 0.238, "LDA": 0.237, "PBE0": 0.238, "ωB97M-V": 0.238, "Hartree–Fock": 0.238, "MP2": 0.238, "CCSD(T)": 0.238}, {"member": "Be", "r²SCAN": 0.271, "LDA": 0.271, "PBE0": 0.271, "ωB97M-V": 0.272, "Hartree–Fock": 0.272, "MP2": 0.272, "CCSD(T)": 0.272}, {"member": "B", "r²SCAN": 0.295, "LDA": 0.295, "PBE0": 0.295, "ωB97M-V": 0.295, "Hartree–Fock": 0.296, "MP2": 0.295, "CCSD(T)": 0.295}, {"member": "C", "r²SCAN": 0.313, "LDA": 0.313, "PBE0": 0.313, "ωB97M-V": 0.313, "Hartree–Fock": 0.314, "MP2": 0.313, "CCSD(T)": 0.314}, {"member": "N", "r²SCAN": 0.329, "LDA": 0.328, "PBE0": 0.329, "ωB97M-V": 0.329, "Hartree–Fock": 0.33, "MP2": 0.329, "CCSD(T)": 0.329}, {"member": "O", "r²SCAN": 0.344, "LDA": 0.343, "PBE0": 0.344, "ωB97M-V": 0.344, "Hartree–Fock": 0.344, "MP2": 0.344, "CCSD(T)": 0.344}, {"member": "F", "r²SCAN": 0.359, "LDA": 0.358, "PBE0": 0.359, "ωB97M-V": 0.359, "Hartree–Fock": 0.36, "MP2": 0.359, "CCSD(T)": 0.359}, {"member": "Na", "r²SCAN": 0.393, "LDA": 0.392, "PBE0": 0.393, "ωB97M-V": 0.394, "Hartree–Fock": 0.394, "MP2": 0.394, "CCSD(T)": 0.394}, {"member": "Mg", "r²SCAN": 0.409, "LDA": 0.408, "PBE0": 0.409, "ωB97M-V": 0.409, "Hartree–Fock": 0.41, "MP2": 0.409, "CCSD(T)": 0.409}, {"member": "Al", "r²SCAN": 0.42, "LDA": 0.419, "PBE0": 0.42, "ωB97M-V": 0.42, "Hartree–Fock": 0.421, "MP2": 0.42, "CCSD(T)": 0.42}, {"member": "Si", "r²SCAN": 0.427, "LDA": 0.426, "PBE0": 0.427, "ωB97M-V": 0.427, "Hartree–Fock": 0.428, "MP2": 0.427, "CCSD(T)": 0.427}, {"member": "P", "r²SCAN": 0.434, "LDA": 0.432, "PBE0": 0.434, "ωB97M-V": 0.434, "Hartree–Fock": 0.435, "MP2": 0.434, "CCSD(T)": 0.434}, {"member": "S", "r²SCAN": 0.44, "LDA": 0.438, "PBE0": 0.44, "ωB97M-V": 0.44, "Hartree–Fock": 0.441, "MP2": 0.44, "CCSD(T)": 0.44}, {"member": "Cl", "r²SCAN": 0.447, "LDA": 0.446, "PBE0": 0.447, "ωB97M-V": 0.447, "Hartree–Fock": 0.448, "MP2": 0.447, "CCSD(T)": 0.447}, {"member": "Ar", "r²SCAN": 0.455, "LDA": 0.454, "PBE0": 0.455, "ωB97M-V": 0.456, "Hartree–Fock": 0.456, "MP2": 0.456, "CCSD(T)": 0.456}, {"member": "K", "r²SCAN": 0.462, "LDA": 0.461, "PBE0": 0.462, "ωB97M-V": 0.462, "Hartree–Fock": 0.463, "MP2": 0.462, "CCSD(T)": 0.462}, {"member": "Ca", "r²SCAN": 0.467, "LDA": 0.466, "PBE0": 0.467, "ωB97M-V": 0.468, "Hartree–Fock": 0.468, "MP2": 0.467, "CCSD(T)": 0.468}, {"member": "Sc", "r²SCAN": 0.471, "LDA": 0.47, "PBE0": 0.471, "ωB97M-V": 0.471, "Hartree–Fock": 0.472, "MP2": 0.471, "CCSD(T)": 0.471}, {"member": "Ti", "r²SCAN": 0.474, "LDA": 0.472, "PBE0": 0.474, "ωB97M-V": 0.474, "Hartree–Fock": 0.475, "MP2": 0.474, "CCSD(T)": 0.474}, {"member": "V", "r²SCAN": 0.476, "LDA": 0.474, "PBE0": 0.476, "ωB97M-V": 0.476, "Hartree–Fock": 0.477, "MP2": 0.476, "CCSD(T)": 0.476}, {"member": "Cr", "r²SCAN": 0.478, "LDA": 0.476, "PBE0": 0.478, "ωB97M-V": 0.478, "Hartree–Fock": 0.479, "MP2": 0.478, "CCSD(T)": 0.478}, {"member": "Mn", "r²SCAN": 0.48, "LDA": 0.479, "PBE0": 0.48, "ωB97M-V": 0.481, "Hartree–Fock": 0.482, "MP2": 0.48, "CCSD(T)": 0.481}, {"member": "Fe", "r²SCAN": 0.484, "LDA": 0.482, "PBE0": 0.483, "ωB97M-V": 0.484, "Hartree–Fock": 0.484, "MP2": 0.484, "CCSD(T)": 0.484}, {"member": "Co", "r²SCAN": 0.489, "LDA": 0.487, "PBE0": 0.488, "ωB97M-V": 0.489, "Hartree–Fock": 0.489, "MP2": 0.489, "CCSD(T)": 0.489}, {"member": "Ni", "r²SCAN": 0.494, "LDA": 0.493, "PBE0": 0.494, "ωB97M-V": 0.495, "Hartree–Fock": 0.495, "MP2": 0.495, "CCSD(T)": 0.495}, {"member": "Cu", "r²SCAN": 0.501, "LDA": 0.5, "PBE0": 0.501, "ωB97M-V": 0.501, "Hartree–Fock": 0.501, "MP2": 0.501, "CCSD(T)": 0.501}, {"member": "Zn", "r²SCAN": 0.507, "LDA": 0.506, "PBE0": 0.507, "ωB97M-V": 0.508, "Hartree–Fock": 0.508, "MP2": 0.508, "CCSD(T)": 0.508}, {"member": "Ga", "r²SCAN": 0.513, "LDA": 0.512, "PBE0": 0.513, "ωB97M-V": 0.513, "Hartree–Fock": 0.514, "MP2": 0.514, "CCSD(T)": 0.514}, {"member": "Ge", "r²SCAN": 0.518, "LDA": 0.517, "PBE0": 0.518, "ωB97M-V": 0.519, "Hartree–Fock": 0.519, "MP2": 0.519, "CCSD(T)": 0.519}, {"member": "As", "r²SCAN": 0.523, "LDA": 0.522, "PBE0": 0.523, "ωB97M-V": 0.523, "Hartree–Fock": 0.524, "MP2": 0.523, "CCSD(T)": 0.524}, {"member": "Se", "r²SCAN": 0.527, "LDA": 0.526, "PBE0": 0.527, "ωB97M-V": 0.528, "Hartree–Fock": 0.528, "MP2": 0.528, "CCSD(T)": 0.528}, {"member": "Br", "r²SCAN": 0.532, "LDA": 0.531, "PBE0": 0.532, "ωB97M-V": 0.532, "Hartree–Fock": 0.533, "MP2": 0.532, "CCSD(T)": 0.532}, {"member": "Kr", "r²SCAN": 0.537, "LDA": 0.536, "PBE0": 0.537, "ωB97M-V": 0.537, "Hartree–Fock": 0.538, "MP2": 0.537, "CCSD(T)": 0.537}, {"member": "Rb", "r²SCAN": 0.54, "LDA": 0.539, "PBE0": 0.54, "ωB97M-V": 0.541, "Hartree–Fock": 0.542, "MP2": 0.541, "CCSD(T)": 0.541}, {"member": "Sr", "r²SCAN": 0.543, "LDA": 0.542, "PBE0": 0.543, "ωB97M-V": 0.544, "Hartree–Fock": 0.544, "MP2": 0.544, "CCSD(T)": 0.544}, {"member": "Y", "r²SCAN": 0.546, "LDA": 0.545, "PBE0": 0.546, "ωB97M-V": 0.546, "Hartree–Fock": 0.547, "MP2": 0.547, "CCSD(T)": 0.547}, {"member": "Zr", "r²SCAN": 0.55, "LDA": 0.548, "PBE0": 0.55, "ωB97M-V": 0.55, "Hartree–Fock": 0.551, "MP2": 0.55, "CCSD(T)": 0.55}, {"member": "Nb", "r²SCAN": 0.553, "LDA": 0.552, "PBE0": 0.553, "ωB97M-V": 0.553, "Hartree–Fock": 0.554, "MP2": 0.554, "CCSD(T)": 0.554}, {"member": "Mo", "r²SCAN": 0.557, "LDA": 0.556, "PBE0": 0.557, "ωB97M-V": 0.557, "Hartree–Fock": 0.558, "MP2": 0.557, "CCSD(T)": 0.557}, {"member": "Tc", "r²SCAN": 0.56, "LDA": 0.559, "PBE0": 0.56, "ωB97M-V": 0.56, "Hartree–Fock": 0.561, "MP2": 0.56, "CCSD(T)": 0.561}, {"member": "Ru", "r²SCAN": 0.563, "LDA": 0.562, "PBE0": 0.563, "ωB97M-V": 0.563, "Hartree–Fock": 0.564, "MP2": 0.563, "CCSD(T)": 0.563}, {"member": "Rh", "r²SCAN": 0.567, "LDA": 0.565, "PBE0": 0.567, "ωB97M-V": 0.567, "Hartree–Fock": 0.568, "MP2": 0.567, "CCSD(T)": 0.567}, {"member": "Pd", "r²SCAN": 0.572, "LDA": 0.57, "PBE0": 0.571, "ωB97M-V": 0.572, "Hartree–Fock": 0.573, "MP2": 0.572, "CCSD(T)": 0.572}, {"member": "Ag", "r²SCAN": 0.577, "LDA": 0.576, "PBE0": 0.577, "ωB97M-V": 0.577, "Hartree–Fock": 0.578, "MP2": 0.578, "CCSD(T)": 0.578}, {"member": "Cd", "r²SCAN": 0.583, "LDA": 0.582, "PBE0": 0.583, "ωB97M-V": 0.583, "Hartree–Fock": 0.584, "MP2": 0.584, "CCSD(T)": 0.584}, {"member": "In", "r²SCAN": 0.588, "LDA": 0.586, "PBE0": 0.588, "ωB97M-V": 0.588, "Hartree–Fock": 0.589, "MP2": 0.588, "CCSD(T)": 0.589}, {"member": "Sn", "r²SCAN": 0.592, "LDA": 0.59, "PBE0": 0.592, "ωB97M-V": 0.592, "Hartree–Fock": 0.594, "MP2": 0.593, "CCSD(T)": 0.593}, {"member": "Sb", "r²SCAN": 0.595, "LDA": 0.594, "PBE0": 0.595, "ωB97M-V": 0.596, "Hartree–Fock": 0.597, "MP2": 0.596, "CCSD(T)": 0.596}, {"member": "Te", "r²SCAN": 0.598, "LDA": 0.596, "PBE0": 0.598, "ωB97M-V": 0.598, "Hartree–Fock": 0.6, "MP2": 0.599, "CCSD(T)": 0.599}, {"member": "I", "r²SCAN": 0.6, "LDA": 0.598, "PBE0": 0.6, "ωB97M-V": 0.6, "Hartree–Fock": 0.602, "MP2": 0.601, "CCSD(T)": 0.601}, {"member": "Xe", "r²SCAN": 0.601, "LDA": 0.599, "PBE0": 0.601, "ωB97M-V": 0.602, "Hartree–Fock": 0.604, "MP2": 0.603, "CCSD(T)": 0.603}, {"member": "Cs", "r²SCAN": 0.601, "LDA": 0.599, "PBE0": 0.601, "ωB97M-V": 0.601, "Hartree–Fock": 0.603, "MP2": 0.602, "CCSD(T)": 0.602}, {"member": "Ba", "r²SCAN": 0.599, "LDA": 0.598, "PBE0": 0.599, "ωB97M-V": 0.6, "Hartree–Fock": 0.602, "MP2": 0.601, "CCSD(T)": 0.601}, {"member": "La", "r²SCAN": 0.598, "LDA": 0.596, "PBE0": 0.598, "ωB97M-V": 0.598, "Hartree–Fock": 0.6, "MP2": 0.599, "CCSD(T)": 0.599}, {"member": "Lu", "r²SCAN": 0.589, "LDA": 0.588, "PBE0": 0.589, "ωB97M-V": 0.589, "Hartree–Fock": 0.589, "MP2": 0.588, "CCSD(T)": 0.589}, {"member": "Hf", "r²SCAN": 0.591, "LDA": 0.59, "PBE0": 0.591, "ωB97M-V": 0.592, "Hartree–Fock": 0.592, "MP2": 0.591, "CCSD(T)": 0.591}, {"member": "Ta", "r²SCAN": 0.595, "LDA": 0.594, "PBE0": 0.595, "ωB97M-V": 0.595, "Hartree–Fock": 0.595, "MP2": 0.594, "CCSD(T)": 0.595}, {"member": "W", "r²SCAN": 0.598, "LDA": 0.597, "PBE0": 0.598, "ωB97M-V": 0.598, "Hartree–Fock": 0.599, "MP2": 0.598, "CCSD(T)": 0.598}, {"member": "Re", "r²SCAN": 0.602, "LDA": 0.6, "PBE0": 0.602, "ωB97M-V": 0.602, "Hartree–Fock": 0.603, "MP2": 0.602, "CCSD(T)": 0.602}, {"member": "Os", "r²SCAN": 0.605, "LDA": 0.603, "PBE0": 0.605, "ωB97M-V": 0.605, "Hartree–Fock": 0.606, "MP2": 0.605, "CCSD(T)": 0.605}, {"member": "Pt", "r²SCAN": 0.614, "LDA": 0.612, "PBE0": 0.614, "ωB97M-V": 0.614, "Hartree–Fock": 0.615, "MP2": 0.614, "CCSD(T)": 0.614}, {"member": "Au", "r²SCAN": 0.619, "LDA": 0.618, "PBE0": 0.619, "ωB97M-V": 0.619, "Hartree–Fock": 0.62, "MP2": 0.619, "CCSD(T)": 0.62}, {"member": "Hg", "r²SCAN": 0.625, "LDA": 0.623, "PBE0": 0.625, "ωB97M-V": 0.625, "Hartree–Fock": 0.626, "MP2": 0.625, "CCSD(T)": 0.625}, {"member": "Tl", "r²SCAN": 0.63, "LDA": 0.628, "PBE0": 0.629, "ωB97M-V": 0.63, "Hartree–Fock": 0.631, "MP2": 0.63, "CCSD(T)": 0.63}, {"member": "Pb", "r²SCAN": 0.634, "LDA": 0.632, "PBE0": 0.634, "ωB97M-V": 0.634, "Hartree–Fock": 0.635, "MP2": 0.634, "CCSD(T)": 0.635}, {"member": "Bi", "r²SCAN": 0.638, "LDA": 0.636, "PBE0": 0.638, "ωB97M-V": 0.638, "Hartree–Fock": 0.639, "MP2": 0.638, "CCSD(T)": 0.639}], "agreement": {"margin": 0.005, "all methods but Hartree–Fock": {"on_each_member's_sign": {"agree": 68, "disagree": 0}, "on_each_pair's_order": {"agree": 2181, "disagree": 0, "too_close_to_tell": 97}}, "all methods": {"on_each_member's_sign": {"agree": 68, "disagree": 0}, "on_each_pair's_order": {"agree": 2181, "disagree": 0, "too_close_to_tell": 97}}, "LDA against r²SCAN": {"on_each_member's_sign": {"agree": 68, "disagree": 0}, "on_each_pair's_order": {"agree": 2186, "disagree": 0, "too_close_to_tell": 92}, "mean_difference": -0.00129, "mean_absolute_difference_as_percent_of_the_mean_size": 0.3, "mean_absolute_difference_in_changes_between_members_as_percent_of_their_mean_size": 0.5}, "PBE0 against r²SCAN": {"on_each_member's_sign": {"agree": 68, "disagree": 0}, "on_each_pair's_order": {"agree": 2191, "disagree": 0, "too_close_to_tell": 87}, "mean_difference": -5.88e-05, "mean_absolute_difference_as_percent_of_the_mean_size": 0.0, "mean_absolute_difference_in_changes_between_members_as_percent_of_their_mean_size": 0.1}, "ωB97M-V against r²SCAN": {"on_each_member's_sign": {"agree": 68, "disagree": 0}, "on_each_pair's_order": {"agree": 2188, "disagree": 0, "too_close_to_tell": 90}, "mean_difference": 0.000221, "mean_absolute_difference_as_percent_of_the_mean_size": 0.0, "mean_absolute_difference_in_changes_between_members_as_percent_of_their_mean_size": 0.3}, "MP2 against r²SCAN": {"on_each_member's_sign": {"agree": 68, "disagree": 0}, "on_each_pair's_order": {"agree": 2189, "disagree": 0, "too_close_to_tell": 89}, "mean_difference": 0.000324, "mean_absolute_difference_as_percent_of_the_mean_size": 0.1, "mean_absolute_difference_in_changes_between_members_as_percent_of_their_mean_size": 0.5}, "CCSD(T) against r²SCAN": {"on_each_member's_sign": {"agree": 68, "disagree": 0}, "on_each_pair's_order": {"agree": 2188, "disagree": 0, "too_close_to_tell": 90}, "mean_difference": 0.000485, "mean_absolute_difference_as_percent_of_the_mean_size": 0.1, "mean_absolute_difference_in_changes_between_members_as_percent_of_their_mean_size": 0.5}, "Hartree–Fock against r²SCAN": {"on_each_member's_sign": {"agree": 68, "disagree": 0}, "on_each_pair's_order": {"agree": 2187, "disagree": 0, "too_close_to_tell": 91}, "mean_difference": 0.00104, "mean_absolute_difference_as_percent_of_the_mean_size": 0.2, "mean_absolute_difference_in_changes_between_members_as_percent_of_their_mean_size": 0.5}}}]}